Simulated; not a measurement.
{"formula": "C9H6N2S", "space_group": "P-1", "property": "refractive index and optical absorption", "method": {"name": "r²SCAN+rVV10 by independent particles, moved to HSE06's gap, without excitons, local fields, phonons or spin–orbit coupling", "program": "dft", "known_error": "In our tests on three crystals of molecules or rare-gas atoms the refractive index was 6 to 9% too high, partly because their relaxed cells are denser than the measured ones."}, "notes": ["Local fields, which are strong in a molecule or a molecular ion, would lower the index most along its bonds, and can halve the birefringence.", "The onsets rest on HSE06's gap, which is too narrow in such crystals, and leave out excitons, which lower a real edge and so take back much of that error, or reverse it. In our two tests, that gap lay 0.3 and 0.4 eV above the measured edge of absorption.", "Coordinates of k are in the reciprocal axes of the conventional cell.", "The remaining notes are on the crystal's structure and ground state.", "In a crystal of molecules, the gap in r²SCAN+rVV10 was typically 35 to 45% narrower than by G₀W₀ in our tests."], "structure": {"cell": {"a": 8.661, "b": 9.711, "c": 9.958, "alpha": 81.12, "beta": 80.19, "gamma": 87.78}, "sites": [["C", "2i", 0.004, 0.238, 0.1209], ["C", "2i", 0.0237, 0.2382, 0.6032], ["C", "2i", 0.0597, 0.6773, 0.2939], ["C", "2i", 0.1087, 0.1249, 0.1435], ["C", "2i", 0.1228, 0.1294, 0.3938], ["C", "2i", 0.1381, 0.1375, 0.6236], ["C", "2i", 0.1606, 0.0808, 0.2663], ["C", "2i", 0.1657, 0.0572, 0.0285], ["C", "2i", 0.1936, 0.0758, 0.5067], ["C", "2i", 0.3126, 0.426, 0.0949], ["C", "2i", 0.3298, 0.4435, 0.6052], ["C", "2i", 0.3331, 0.4127, 0.8492], ["C", "2i", 0.3742, 0.3693, 0.212], ["C", "2i", 0.3753, 0.3656, 0.9787], ["C", "2i", 0.3825, 0.3694, 0.7232], ["C", "2i", 0.4296, 0.8171, 0.7085], ["C", "2i", 0.4848, 0.2652, 0.1884], ["C", "2i", 0.487, 0.2568, 0.7012], ["H", "2i", 0.0219, 0.7101, 0.1946], ["H", "2i", 0.0357, 0.5663, 0.3264], ["H", "2i", 0.1864, 0.6891, 0.2814], ["H", "2i", 0.177, 0.1084, 0.722], ["H", "2i", 0.2455, -0.0047, 0.266], ["H", "2i", 0.2249, 0.5083, 0.0899], ["H", "2i", 0.2816, -0.0062, 0.5005], ["H", "2i", 0.2492, 0.499, 0.8497], ["H", "2i", 0.3031, 0.8095, 0.7418], ["H", "2i", 0.3403, 0.4017, 0.3123], ["H", "2i", 0.4582, 0.9277, 0.6946], ["H", "2i", 0.461, 0.7788, 0.6098], ["N", "2i", 0.0796, 0.6681, 0.9006], ["N", "2i", 0.2136, 0.0016, 0.9346], ["N", "2i", 0.2869, 0.5062, 0.5093], ["N", "2i", 0.4289, 0.8363, 0.319], ["S", "2i", 0.0145, 0.7422, 0.5627], ["S", "2i", 0.4873, 0.763, 0.9804]], "relaxed_in": "r²SCAN+rVV10", "starting_structure": "a measured one from the Crystallography Open Database"}, "values": {"refractive_index_at_long_wavelengths": 1.99, "electronic_permittivity": 3.97, "refractive_index_at_589_nm": 2.25, "refractive_index_at_589_nm_by_polarisation": {"at 40° from a": 1.59, "at 41° from b": 2.03, "along c": 2.93}, "birefringence_at_long_wavelengths": 0.842, "birefringence_at_589_nm": 1.342, "abbe_number": null, "onset_of_direct_absorption_at_1_per_μm_eV": 2.62, "onset_above_band_gap_eV": 0.02, "onset_of_direct_absorption_at_10_per_μm_eV": 2.63, "direct_absorption_at_589_nm_per_μm": 0, "efficiency_of_an_ideal_solar_cell_0.5_μm_thick_by_direct_absorption_percent": 10.2}, "ground_state": {"method": "r²SCAN+rVV10", "program": "dft", "energy_above_hull_meV_per_atom": 321, "magnetic_order": "none"}, "notes_on_the_results": {"notes": ["Every transition is moved up by 0.58 eV, which makes the least direct gap 2.62 eV, as in HSE06. The band gap in HSE06 is 2.60 eV, and without phonons nothing is absorbed between the two.", "The transition across r²SCAN+rVV10's least direct gap, at a point near k = (0.2, 0.29, 0.45), is allowed: its Kane energy 2|p|²/m is 1.47 eV, as a mean over polarisations.", "Some polarisation reaches 1 per μm at 2.62 eV, and at 3.06 eV all of them do, a spread of 0.44 eV. The first polarisation lies along c and the last at 43° from a, 89° apart.", "Up to 10 eV, the mean ε₂, smoothed by 0.1 eV, has 9 peaks, of which the lowest in energy and the most prominent are 5.9 at 2.9 eV, 4.0 at 3.5 eV, 2.5 at 6.2 eV and 3.2 at 8.0 eV.", "The mean index rises by 0.6060 from 656 to 486 nm, for an Abbe number of 2.1, which doesn't count, since the crystal absorbs at or near those wavelengths.", "Sunlight (AM1.5G) offers 5.1 mA/cm² above the band gap of 2.60 eV, of which a film 500 nm thick on a mirror, with no reflection at its front, absorbs 4.8. With only the radiative loss of a perfect absorber with that gap, a film's efficiency would be 10.2%.", "The remaining notes are on the crystal's structure and ground state.", "Its volume ends 9% smaller than in the measured structure from which it began. The calculation leaves out thermal and zero-point expansion."]}, "run_times": {"this_property": ["HSE06 single point with band energies (72 atoms, 12 k-points, bands at 8 k-points): 61 s on 32 vCPUs (Intel Xeon).", "r²SCAN+rVV10 single point with independent-particle optics (72 atoms, 24 k-points, 303 bands, k·p interpolation between the k-points): 88 s on 16 vCPUs (Intel Xeon).", "r²SCAN+rVV10 single point with independent-particle optics (72 atoms, 24 k-points, 1 k-point for the optics, 96 empty bands): 91 s on 16 vCPUs (Intel Xeon).", "Together these used 80 vCPU-minutes."]}}